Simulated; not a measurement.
{"material": "amorphous La₅₈Hf₄₂ oxynitride with 30% N", "nominal_atomic_percent": {"Hf": 16.89, "La": 23.32, "N": 17.94, "O": 41.85}, "how_its_cells_were_made": "The learned potential PET-MAD-S 1.6 cooled 6 melts of about 100 atoms (starting temperature 4400 to 4500 K) at 98 to 99 K/ps, with its pressure corrected to DFT's, to 45% of their starting temperature, and then to 300 K in a few ps. VASP, in r²SCAN+rVV10 without spin, then relaxed each glass's atoms and volume at 0 K. Springs kept the hot anions from pairing. So fast a quench leaves more disorder than a real glass has, and the composition may really crystallise or unmix.", "cells": 6, "density": {"method": "The volume that VASP's r²SCAN+rVV10 gave after the learned potential's quench.", "known_error": "It was 4% from the measured density (root mean square) in 45 oxide glasses and dense films.", "g_per_cm3": 7.44}, "thermal_conductivity": {"method": "Calculated by the harmonic theory of Allen and Feldman, in r²SCAN+rVV10 without spin, by our plane-wave PAW DFT code. That relaxed each cell's atoms again at its volume, to 0.003 eV/Å, and found its force constants by perturbation theory, at 500 eV and Γ. They were interpolated to 4×4×4 wavevectors, with the long-ranged forces of the Born charges. A mode's diffusivity sums its couplings to the others by the heat flux, and we gave that sum's delta function a Gaussian's standard deviation of 0.84 to 0.9 meV, which is four spacings of the lower half of the modes. The modes have Bose–Einstein statistics, and the structure is frozen at every temperature. Anharmonicity, the long free paths of sound waves, any electrons' heat and a film's interfaces are left out.", "known_error": "It usually reads low, and it failed its check on films. For about 55 bulk oxide glasses at room temperature, it gave a median 0.8 of the measured value, and 0.65 to 1.1 for eight in ten. About a quarter of those were measured as diffusivities, which we multiplied by our own heat capacities. For 19 oxide and nitride films the median was 0.8 too, but that range was 0.5 to 1.6, and it predicted the changes between one laboratory's films no better than assuming none. In–Zn and In–Ga–Zn oxides read 0.45 to 0.75, and no oxide of Hf or Zr could be checked. Other temperatures are nearly unchecked, and the cold values can be much lower still, as Si₃N₄'s was at 100 K.", "numerical_tests": "In tests on three to fourteen oxide cells each, other k-points, a higher cutoff or HSE06 moved the value at 300 K by under 2%. Twice the atoms moved Al₂O₃'s by 2%, and SiO₂'s by −1 ± 8%. VASP's force constants, with our own sum, agreed within 3% in two cells.", "cautions": ["Some of these results are doubtful; see the notes after them."], "at_300_k_w_per_m_k": 0.724, "its_standard_error_over_the_cells": 0.01, "by_cell_at_300_k_w_per_m_k": {"1": 0.738, "2": 0.699, "3": 0.764, "4": 0.713, "5": 0.738, "6": 0.693}, "thermal_diffusivity_at_300_k_mm2_per_s": 0.343, "by_temperature_w_per_m_k": {"100 K": 0.411, "150 K": 0.538, "200 K": 0.625, "250 K": 0.684, "300 K": 0.724, "400 K": 0.772, "500 K": 0.798, "600 K": 0.813}, "notes_on_the_results": {"cautions": ["In cell 1, some interpolated modes away from Γ are imaginary, and are left out."]}}, "minimum_thermal_conductivity": {"method": "Cahill and Pohl's formula, for comparison, with the speeds of sound from Voigt's averages of VASP's r²SCAN+rVV10 elastic constants. For those a learned potential proposed how the ions follow a strain.", "known_error": "For about 75 oxides and nitrides, the value at 300 K was a median 1.0 times the measured one, and 0.7 to 1.6 for eight in ten. Such cells' Young's moduli average about a fifth under the measured ones, so the speeds are probably a tenth low.", "longitudinal_and_transverse_speeds_km_per_s": [4.44, 2.25], "at_300_k_w_per_m_k": 0.73, "at_high_temperature_w_per_m_k": 0.78}, "thermodynamics": {"method": "Our harmonic sums over the same r²SCAN+rVV10 modes of our DFT code, at constant volume.", "known_error": "They weren't checked against measurements. They leave out anharmonicity, expansion, the glass transition and the configurational entropy.", "heat_capacity_j_per_g_k": {"100 K": 0.142, "150 K": 0.197, "200 K": 0.237, "250 K": 0.265, "300 K": 0.284, "400 K": 0.307, "500 K": 0.32, "600 K": 0.328}, "vibrational_entropy_at_300_k_j_per_k_and_mole_of_atoms": 24.7, "zero_point_energy_mev_per_atom": 55.8}, "vibrations": {"method": "Our sums over the same harmonic r²SCAN+rVV10 modes and Allen–Feldman diffusivities of our DFT code, with the cells pooled. A participation ratio is 1 where all atoms share a mode's energy equally.", "known_error": "They weren't checked against measurements. In four cells of various glasses, VASP's wavenumbers agreed within about 5 cm⁻¹ (root mean square). So small a cell describes the lowest band poorly, and overstates a localised mode's participation ratio.", "columns": ["per cent of the modes", "their mean diffusivity in mm²/s", "per cent of the conductivity at 300 K", "their mean participation ratio at Γ", "per cent of the infrared intensity at Γ, by the Born charges of every cell"], "by_wavenumber_per_cm": {"0 to 50": [3.3, 0.707, 8.2, 0.23, 0.3], "50 to 100": [12.1, 0.461, 19.7, 0.27, 1.7], "100 to 150": [13.2, 0.387, 17.7, 0.31, 2.8], "150 to 200": [10.7, 0.307, 11.1, 0.35, 5.4], "200 to 250": [8.6, 0.218, 6.1, 0.34, 9.1], "250 to 300": [7.7, 0.264, 6.3, 0.3, 16.6], "300 to 350": [8.0, 0.312, 7.3, 0.29, 20.9], "350 to 400": [7.0, 0.329, 6.3, 0.29, 11.3], "400 to 450": [6.2, 0.317, 5.0, 0.27, 7.9], "450 to 500": [5.7, 0.3, 4.0, 0.27, 7.2], "500 to 550": [5.2, 0.309, 3.5, 0.25, 5.0], "550 to 600": [4.0, 0.32, 2.5, 0.23, 4.6], "600 to 650": [2.8, 0.304, 1.5, 0.19, 3.1], "650 to 700": [1.8, 0.14, 0.4, 0.14, 1.0], "700 to 750": [2.0, 0.086, 0.2, 0.09, 1.4], "750 to 800": [1.1, 0.047, 0.1, 0.07, 0.9], "800 to 850": [0.6, 0.04, 0.0, 0.03, 0.7], "850 to 900": [0.1, 0.041, 0.0, 0.02, 0.2]}}, "dielectric_response": {"method": "Perturbation theory in r²SCAN+rVV10 by our DFT code, on a shifted 2×2×2 mesh, with the ions' part from the harmonic modes at Γ. One soft mode can dominate that part in a cell, so these are medians over every cell.", "known_error": "These weren't themselves checked against measurements. In 356 oxide cells both constants were a median 2% above those of a method in VASP, whose static constant erred by about 25% against measured oxides. That one was 1.6 to 1.8 times too high for five of nine films with much La or Zr, and only 0.4 to 0.6 of the four highest measured constants, those of Nb₂O₅, SrTa₂O₆, LaLuO₃ and a bismuth borate.", "electronic_dielectric_constant": 5.1, "static_dielectric_constant": 27.4, "mean_born_charges_e": {"Hf": 4.45, "La": 4.13, "N": -3.26, "O": -2.71}}, "run_times": ["r²SCAN+rVV10 relaxation, perturbation theory with a field and Allen–Feldman sums in our DFT code, 6 runs (97 to 102 atoms): 880 to 1,035 s each on 16 vCPUs (AMD EPYC)."]}